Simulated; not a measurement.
{"formula": "HoAl3", "space_group": "R-3m", "property": "Seebeck coefficient against doping and temperature", "of": {"carriers": "holes"}, "method": {"name": "Boltzmann equation at a constant relaxation time, on HSE06's bands without spin–orbit coupling, as our own script fitted them to its levels and r²SCAN's", "program": "Our DFT code and BoltzTraP2 26.3.1", "known_error": "In our tests on five undoped semimetals at 300 K, it had the wrong sign in two, and missed the measured coefficients by 8 to 79 μV/K, while it gave another, Fe₂VAl, a false gap of about 1 eV. In later tests with our DFT code on ScAs and WSi₂, whose bands overlap by over 1 eV, it had the right signs, and missed their small coefficients by up to 7 μV/K. Our only test on a doped crystal whose bands overlap by over 0.1 eV in r²SCAN was Cu₃SbSe₄, which is really a semiconductor, and there it missed measured coefficients by up to 370 μV/K. Those tests were with spin–orbit coupling."}, "notes": ["Each mass is that of one parabolic band with as many holes and the same conductivity or Seebeck coefficient. Those are of the holes alone, and count the undoped crystal's own among them.", "The values without an axis are for grains of all orientations side by side.", "While one sign of carrier conducts, the coefficient depends on how the relaxation time changes with energy, and not on its length. The second set of values has scattering in proportion to the density of states, which in doped crystals missed measurements by more, nearly always falling short, and sometimes had the wrong sign. Among undoped semimetals it had the measured sign in CoSi, NbP, NbAs, TaAs and ScAs, but on r²SCAN's bands not in Fe₂VAl.", "Doping only moves the Fermi level in the static crystal's bands, which is crude at 10²¹ per cm³. Phonon drag and polarons are left out, and whether the crystal can be so doped or so heated isn't calculated.", "The remaining notes are on the crystal's structure and ground state.", "Ho is calculated as trivalent, with its 4f electrons held in the core, so their moment and levels are left out. Its PAW file is pslibrary's, regenerated with an added f projector that was set by agreement with VASP."], "caution": "Some of these results are doubtful; see the notes after them.", "values": {"seebeck_coefficient_microvolt_per_K": null}, "structure": {"cell": {"a": 6.127, "c": 21.019}, "sites": [["Ho", "3a", 0, 0, 0], ["Ho", "6c", 0, 0, 0.2183], ["Al", "9e", 0.5, 0, 0], ["Al", "18h", 0.1476, 0.8524, 0.5564]], "relaxed_in": "r²SCAN", "starting_structure": "a calculated one from the Materials Project"}, "ground_state": {"method": "r²SCAN", "program": "our DFT code", "energy_above_hull_meV_per_atom": 0, "magnetic_order_without_4f_moments": "none"}, "notes_on_the_results": {"notes": ["The interpolation misses further points by about 33 meV, which is more than our check allows. So the figures are only a guide, and aren't counted as this crystal's values.", "The bands are r²SCAN's, corrected by a fit to HSE06's own levels at 75 k-points. Near the edges the fit misses a point that is left out of it by about 10 meV, on average.", "The bands have an overlap of 1.81 eV, against an overlap of 1.65 eV in r²SCAN. A narrow gap or an overlap can change much with the method, and these results with it. The 4f electrons of Ho are held in the core. That leaves out their moments, which would scatter the carriers, and their levels, which may lie in the gap and trap them.", "Within 0.3 eV of their top, the valence bands have maxima at a point near k = (0.17, 0.44, 0.1) (12 valleys), at a point near k = (0.15, 0.15, 0) (6 valleys, 0.13 eV lower), at a point near k = (0.22, 0.22, 1.5) (6 valleys, 0.16 eV lower), at a point near k = (0, 0.19, 0.14) (6 valleys, 0.21 eV lower) and further off at other points. Here k is in the reciprocal axes of the conventional cell. Valleys with a barrier of under 15 meV between them count as one.", "These bands leave out spin–orbit coupling, which our DFT code can't give with the PAW files that we made to hold 4f in the core. It would change the coefficient wherever it splits or moves a band's edge. In VASP's r²SCAN, the bands have an overlap of 1.64 eV with it, and an overlap of 1.64 eV without.", "BoltzTraP2 interpolated the bands from 697 k-points that symmetry leaves distinct, and misses further points in and around the overlap by about 33 meV.", "If the real crystal has a gap, even HSE06 may leave it too narrow or closed, since the structure was relaxed without one, which can move the bonds that set it.", "The undoped crystal's own electrons and holes change the coefficient by 10 μV/K or more up to 10²¹ per cm³ at 300 K, up to 10²¹ at 600 K and up to 10²¹ at 900 K, and the second set's often at heavier doping and lower temperature too. Those values hang on the overlap, and on giving electrons and holes the same relaxation time.", "The undoped values hang on the overlap, and the coefficient above all on the assumption that electrons and holes have the same relaxation time.", "The highest power factor is sought among the dopings of 10¹⁷ to 10²¹ per cm³ that give the coefficient the carriers' own sign, and leave the Fermi level within 0.5 eV of the overlap. At 300, 600 and 900 K it is still rising at one of those limits. At 300, 600 and 900 K its coefficient is under 100 μV/K in size, so the carriers' own conduction of heat would leave a poor thermoelectric."]}, "run_times": {"this_property": ["Our DFT code, r²SCAN single point with band energies, 4 runs (12 atoms, 245 k-points): from 13 s (bands at 7 k-points) to 31 s (bands at 41 k-points) on 4 vCPUs (Intel Xeon), summing to 88 s.", "Our DFT code, r²SCAN single point with band energies, 3 runs (12 atoms, 245 k-points): from 7 s (bands at 259 k-points) to 26 s (bands at 258 k-points) on 16 vCPUs, summing to 46 s.", "Gaussian-process model of a hybrid's correction to the bands, 4 runs: 1 to 2 s each on 4 vCPUs (AMD EPYC), summing to 7 s.", "Our DFT code, HSE06 single point with band energies, 3 runs (12 atoms, 36 k-points, light settings): from 2.1 min to 3.1 min (both of those: bands at 20 k-points) on 16 vCPUs, summing to 7.4 min.", "BoltzTraP2, band interpolation and Boltzmann transport (12 atoms, 14 bands, 697 irreducible k-points): 20 s on 4 vCPUs (AMD EPYC).", "BoltzTraP2, band interpolation and search for valleys (12 atoms, 14 bands, 697 irreducible k-points): 14 s on 4 vCPUs (AMD EPYC).", "Together these used 2.3 vCPU-hours."]}}